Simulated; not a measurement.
{"formula": "CaZn2Si2O7·H2O", "space_group": "Aea2", "property": "infrared spectrum", "method": {"name": "r²SCAN, from the harmonic vibrations at Γ and the Born charges", "program": "dft", "known_error": "In our tests of r²SCAN on 200 measured infrared and Raman lines of 41 crystals, half of the frequencies were within 1.6% and nine in ten within 7%, soft ones worst, but no intensity was compared with a measurement."}, "notes": ["By symmetry, the optical modes are 21A2, seen in Raman spectra alone; and 20A1 + 23B1 + 23B2, seen in both Raman and infrared spectra.", "Only a few kinds of bond are examined in naming a mode's motion, so it may also stretch others.", "The lines are at their harmonic, transverse frequencies. Stability away from Γ wasn't calculated. Intensities are areas, averaged over directions and for a mole of the formula as it's written. A relative one has the largest as 100, and is null where symmetry forbids the line. Brackets give the direction of the field that is absorbed. Only the main shares of the kinetic energy are given.", "Harmonic stretches of bonds to H lie several per cent above the real ones.", "The remaining notes are on the crystal's structure and ground state.", "The gap in r²SCAN is typically 20 to 30% too narrow, by our tests."], "caution": "Some of these results are doubtful; see the notes after them.", "values": {"infrared_active_lines": 66, "strongest_line_cm-1": 939, "its_intensity_km_per_mol": 1167, "total_intensity_km_per_mol": 10209, "highest_polar_longitudinal_frequency_cm-1": 3498, "lines": [{"frequency_cm-1": 59, "symmetry": "B2 (∥ b)", "relative_intensity": 0, "raman_active": true, "kinetic_energy": "O 52%, Zn 35%"}, {"frequency_cm-1": 75, "symmetry": "B1 (∥ a)", "relative_intensity": 0, "raman_active": true, "kinetic_energy": "O 43%, Zn 27%, Si 19%"}, {"frequency_cm-1": 82, "symmetry": "A1 (∥ c)", "relative_intensity": 0, "raman_active": true, "kinetic_energy": "Zn 74%, O 20%"}, {"frequency_cm-1": 91, "symmetry": "B1 (∥ a)", "relative_intensity": 0, "raman_active": true, "kinetic_energy": "O 57%, Zn 29%"}, {"frequency_cm-1": 103, "symmetry": "B2 (∥ b)", "relative_intensity": 2, "raman_active": true, "kinetic_energy": "O 54%, Zn 35%"}, {"frequency_cm-1": 104, "symmetry": "A2", "relative_intensity": null, "raman_active": true, "kinetic_energy": "O 32%, Zn 28%, Ca 26%"}, {"frequency_cm-1": 109, "symmetry": "B1 (∥ a)", "relative_intensity": 3, "raman_active": true, "kinetic_energy": "O 48%, Zn 26%, Ca 19%"}, {"frequency_cm-1": 120, "symmetry": "A2", "relative_intensity": null, "raman_active": true, "kinetic_energy": "Zn 79%, O 15%"}, {"frequency_cm-1": 122, "symmetry": "B2 (∥ b)", "relative_intensity": 1, "raman_active": true, "kinetic_energy": "Zn 59%, O 34%"}, {"frequency_cm-1": 146, "symmetry": "B1 (∥ a)", "relative_intensity": 3, "raman_active": true, "kinetic_energy": "O 64%, Ca 25%", "motion": "shifts H₂O groups"}, {"frequency_cm-1": 146, "symmetry": "A1 (∥ c)", "relative_intensity": 0, "raman_active": true, "kinetic_energy": "Zn 81%, O 16%"}, {"frequency_cm-1": 149, "symmetry": "B2 (∥ b)", "relative_intensity": 0, "raman_active": true, "kinetic_energy": "O 54%, Zn 22%, Ca 19%"}, {"frequency_cm-1": 159, "symmetry": "A1 (∥ c)", "relative_intensity": 2, "raman_active": true, "kinetic_energy": "Ca 49%, O 26%, Zn 23%"}, {"frequency_cm-1": 162, "symmetry": "A2", "relative_intensity": null, "raman_active": true, "kinetic_energy": "Zn 56%, O 25%, Ca 15%"}, {"frequency_cm-1": 174, "symmetry": "B2 (∥ b)", "relative_intensity": 0, "raman_active": true, "kinetic_energy": "Ca 46%, O 32%, Zn 17%"}, {"frequency_cm-1": 175, "symmetry": "A2", "relative_intensity": null, "raman_active": true, "kinetic_energy": "O 53%, Zn 25%"}, {"frequency_cm-1": 176, "symmetry": "A1 (∥ c)", "relative_intensity": 0, "raman_active": true, "kinetic_energy": "O 76%", "motion": "bends Si₂O₇ groups"}, {"frequency_cm-1": 180, "symmetry": "A2", "relative_intensity": null, "raman_active": true, "kinetic_energy": "O 57%, Ca 16%"}, {"frequency_cm-1": 183, "symmetry": "B1 (∥ a)", "relative_intensity": 10, "raman_active": true, "kinetic_energy": "Zn 33%, O 32%, Ca 22%"}, {"frequency_cm-1": 191, "symmetry": "B2 (∥ b)", "relative_intensity": 0, "raman_active": true, "kinetic_energy": "O 49%, Si 24%, Ca 16%"}, {"frequency_cm-1": 194, "symmetry": "B1 (∥ a)", "relative_intensity": 0, "raman_active": true, "kinetic_energy": "O 66%, Ca 19%", "motion": "shifts H₂O groups"}, {"frequency_cm-1": 199, "symmetry": "B2 (∥ b)", "relative_intensity": 0, "raman_active": true, "kinetic_energy": "O 71%", "motion": "shifts H₂O groups"}, {"frequency_cm-1": 220, "symmetry": "B2 (∥ b)", "relative_intensity": 20, "raman_active": true, "kinetic_energy": "Ca 45%, O 43%"}, {"frequency_cm-1": 221, "symmetry": "B1 (∥ a)", "relative_intensity": 0, "raman_active": true, "kinetic_energy": "O 50%, Ca 37%"}, {"frequency_cm-1": 239, "symmetry": "A1 (∥ c)", "relative_intensity": 37, "raman_active": true, "kinetic_energy": "O 67%, Zn 26%"}, {"frequency_cm-1": 242, "symmetry": "B1 (∥ a)", "relative_intensity": 0, "raman_active": true, "kinetic_energy": "O 38%, Ca 32%, Zn 28%"}, {"frequency_cm-1": 255, "symmetry": "B2 (∥ b)", "relative_intensity": 2, "raman_active": true, "kinetic_energy": "O 71%"}, {"frequency_cm-1": 266, "symmetry": "A2", "relative_intensity": null, "raman_active": true, "kinetic_energy": "O 53%, Zn 43%"}, {"frequency_cm-1": 267, "symmetry": "B2 (∥ b)", "relative_intensity": 11, "raman_active": true, "kinetic_energy": "O 50%, Ca 22%, Zn 19%"}, {"frequency_cm-1": 272, "symmetry": "B1 (∥ a)", "relative_intensity": 0, "raman_active": true, "kinetic_energy": "O 68%, Zn 23%"}, {"frequency_cm-1": 275, "symmetry": "B1 (∥ a)", "relative_intensity": 11, "raman_active": true, "kinetic_energy": "O 48%, Zn 46%"}, {"frequency_cm-1": 296, "symmetry": "A1 (∥ c)", "relative_intensity": 0, "raman_active": true, "kinetic_energy": "O 58%, Si 22%, Zn 20%"}, {"frequency_cm-1": 302, "symmetry": "A1 (∥ c)", "relative_intensity": 8, "raman_active": true, "kinetic_energy": "O 78%", "motion": "bends Si₂O₇ groups"}, {"frequency_cm-1": 307, "symmetry": "A2", "relative_intensity": null, "raman_active": true, "kinetic_energy": "O 75%", "motion": "bends Si₂O₇ groups"}, {"frequency_cm-1": 323, "symmetry": "A2", "relative_intensity": null, "raman_active": true, "kinetic_energy": "O 70%, Si 20%"}, {"frequency_cm-1": 334, "symmetry": "B2 (∥ b)", "relative_intensity": 3, "raman_active": true, "kinetic_energy": "O 71%", "motion": "bends Si₂O₇ groups"}, {"frequency_cm-1": 350, "symmetry": "A1 (∥ c)", "relative_intensity": 2, "raman_active": true, "kinetic_energy": "O 69%, Si 23%", "motion": "bends Si₂O₇ groups"}, {"frequency_cm-1": 354, "symmetry": "A2", "relative_intensity": null, "raman_active": true, "kinetic_energy": "O 66%, Si 18%", "motion": "bends Si₂O₇ groups"}, {"frequency_cm-1": 365, "symmetry": "B1 (∥ a)", "relative_intensity": 0, "raman_active": true, "kinetic_energy": "O 78%", "motion": "bends Si₂O₇ groups"}, {"frequency_cm-1": 388, "symmetry": "B1 (∥ a)", "relative_intensity": 0, "raman_active": true, "kinetic_energy": "O 62%, Si 27%", "motion": "bends Si₂O₇ groups"}, {"frequency_cm-1": 389, "symmetry": "B2 (∥ b)", "relative_intensity": 0, "raman_active": true, "kinetic_energy": "O 73%, Si 24%", "motion": "bends Si₂O₇ groups"}, {"frequency_cm-1": 402, "symmetry": "A1 (∥ c)", "relative_intensity": 2, "raman_active": true, "kinetic_energy": "O 72%, Ca 18%", "motion": "shifts H₂O groups"}, {"frequency_cm-1": 405, "symmetry": "A2", "relative_intensity": null, "raman_active": true, "kinetic_energy": "O 70%, Ca 16%", "motion": "shifts H₂O groups"}, {"frequency_cm-1": 440, "symmetry": "A1 (∥ c)", "relative_intensity": 2, "raman_active": true, "kinetic_energy": "O 79%", "motion": "bends Si₂O₇ groups"}, {"frequency_cm-1": 444, "symmetry": "B1 (∥ a)", "relative_intensity": 1, "raman_active": true, "kinetic_energy": "O 49%, Si 39%", "motion": "bends Si₂O₇ groups"}, {"frequency_cm-1": 446, "symmetry": "B2 (∥ b)", "relative_intensity": 0, "raman_active": true, "kinetic_energy": "O 51%, Si 40%", "motion": "bends Si₂O₇ groups"}, {"frequency_cm-1": 447, "symmetry": "A2", "relative_intensity": null, "raman_active": true, "kinetic_energy": "O 67%, Si 19%", "motion": "bends Si₂O₇ groups"}, {"frequency_cm-1": 466, "symmetry": "A1 (∥ c)", "relative_intensity": 9, "raman_active": true, "kinetic_energy": "O 80%, Si 15%", "motion": "bends Si₂O₇ groups"}, {"frequency_cm-1": 480, "symmetry": "B2 (∥ b)", "relative_intensity": 8, "raman_active": true, "kinetic_energy": "O 89%", "motion": "bends Si₂O₇ groups"}, {"frequency_cm-1": 485, "symmetry": "A2", "relative_intensity": null, "raman_active": true, "kinetic_energy": "O 78%", "motion": "bends Si₂O₇ groups"}, {"frequency_cm-1": 487, "symmetry": "B1 (∥ a)", "relative_intensity": 41, "raman_active": true, "kinetic_energy": "O 79%, Si 15%", "motion": "bends Si₂O₇ groups"}, {"frequency_cm-1": 516, "symmetry": "B1 (∥ a)", "relative_intensity": 28, "raman_active": true, "kinetic_energy": "O 85%", "motion": "bends Si₂O₇ groups"}, {"frequency_cm-1": 547, "symmetry": "B2 (∥ b)", "relative_intensity": 10, "raman_active": true, "kinetic_energy": "O 78%", "motion": "bends Si₂O₇ groups"}, {"frequency_cm-1": 552, "symmetry": "A1 (∥ c)", "relative_intensity": 1, "raman_active": true, "kinetic_energy": "O 79%", "motion": "bends Si₂O₇ groups"}, {"frequency_cm-1": 571, "symmetry": "B2 (∥ b)", "relative_intensity": 29, "raman_active": true, "kinetic_energy": "O 79%", "motion": "bends Si₂O₇ groups"}, {"frequency_cm-1": 577, "symmetry": "A2", "relative_intensity": null, "raman_active": true, "kinetic_energy": "O 81%", "motion": "bends Si₂O₇ groups"}, {"frequency_cm-1": 580, "symmetry": "A1 (∥ c)", "relative_intensity": 0, "raman_active": true, "kinetic_energy": "O 59%, Si 19%, H 19%", "motion": "bends Si₂O₇ groups"}, {"frequency_cm-1": 584, "symmetry": "B1 (∥ a)", "relative_intensity": 0, "raman_active": true, "kinetic_energy": "O 81%", "motion": "bends Si₂O₇ groups"}, {"frequency_cm-1": 588, "symmetry": "A2", "relative_intensity": null, "raman_active": true, "kinetic_energy": "O 68%, Si 16%", "motion": "bends Si₂O₇ groups"}, {"frequency_cm-1": 625, "symmetry": "A1 (∥ c)", "relative_intensity": 2, "raman_active": true, "kinetic_energy": "H 61%, O 35%", "motion": "turns H₂O groups"}, {"frequency_cm-1": 627, "symmetry": "A2", "relative_intensity": null, "raman_active": true, "kinetic_energy": "H 57%, O 37%", "motion": "turns H₂O groups"}, {"frequency_cm-1": 672, "symmetry": "B1 (∥ a)", "relative_intensity": 11, "raman_active": true, "kinetic_energy": "H 85%", "motion": "turns H₂O groups"}, {"frequency_cm-1": 677, "symmetry": "B2 (∥ b)", "relative_intensity": 0, "raman_active": true, "kinetic_energy": "H 83%", "motion": "turns H₂O groups"}, {"frequency_cm-1": 705, "symmetry": "B1 (∥ a)", "relative_intensity": 12, "raman_active": true, "kinetic_energy": "H 89%", "motion": "turns H₂O groups"}, {"frequency_cm-1": 714, "symmetry": "B2 (∥ b)", "relative_intensity": 8, "raman_active": true, "kinetic_energy": "H 87%", "motion": "turns H₂O groups"}, {"frequency_cm-1": 718, "symmetry": "A1 (∥ c)", "relative_intensity": 15, "raman_active": true, "kinetic_energy": "O 53%, Si 33%", "motion": "stretches Si–O symmetrically"}, {"frequency_cm-1": 721, "symmetry": "A2", "relative_intensity": null, "raman_active": true, "kinetic_energy": "O 52%, Si 32%, H 16%", "motion": "stretches Si–O symmetrically"}, {"frequency_cm-1": 853, "symmetry": "B1 (∥ a)", "relative_intensity": 41, "raman_active": true, "kinetic_energy": "O 85%", "motion": "stretches Si–O"}, {"frequency_cm-1": 869, "symmetry": "B2 (∥ b)", "relative_intensity": 8, "raman_active": true, "kinetic_energy": "O 90%", "motion": "stretches Si–O"}, {"frequency_cm-1": 903, "symmetry": "A1 (∥ c)", "relative_intensity": 47, "raman_active": true, "kinetic_energy": "O 66%, Si 34%", "motion": "stretches Si–O"}, {"frequency_cm-1": 907, "symmetry": "A2", "relative_intensity": null, "raman_active": true, "kinetic_energy": "O 67%, Si 32%", "motion": "stretches Si–O"}, {"frequency_cm-1": 913, "symmetry": "B1 (∥ a)", "relative_intensity": 60, "raman_active": true, "kinetic_energy": "O 68%, Si 32%", "motion": "stretches Si–O antisymmetrically"}, {"frequency_cm-1": 918, "symmetry": "B2 (∥ b)", "relative_intensity": 4, "raman_active": true, "kinetic_energy": "O 64%, Si 35%", "motion": "stretches Si–O antisymmetrically"}, {"frequency_cm-1": 929, "symmetry": "A1 (∥ c)", "relative_intensity": 88, "raman_active": true, "kinetic_energy": "O 60%, Si 40%", "motion": "stretches Si–O antisymmetrically"}, {"frequency_cm-1": 934, "symmetry": "B1 (∥ a)", "relative_intensity": 3, "raman_active": true, "kinetic_energy": "O 76%, Si 24%", "motion": "stretches Si–O antisymmetrically"}, {"frequency_cm-1": 939, "symmetry": "B2 (∥ b)", "relative_intensity": 100, "raman_active": true, "kinetic_energy": "O 59%, Si 41%", "motion": "stretches Si–O antisymmetrically"}, {"frequency_cm-1": 944, "symmetry": "A1 (∥ c)", "relative_intensity": 9, "raman_active": true, "kinetic_energy": "O 63%, Si 37%", "motion": "stretches Si–O"}, {"frequency_cm-1": 950, "symmetry": "A2", "relative_intensity": null, "raman_active": true, "kinetic_energy": "O 58%, Si 42%", "motion": "stretches Si–O antisymmetrically"}, {"frequency_cm-1": 958, "symmetry": "B1 (∥ a)", "relative_intensity": 1, "raman_active": true, "kinetic_energy": "O 56%, Si 43%", "motion": "stretches Si–O antisymmetrically"}, {"frequency_cm-1": 958, "symmetry": "A2", "relative_intensity": null, "raman_active": true, "kinetic_energy": "O 62%, Si 37%", "motion": "stretches Si–O"}, {"frequency_cm-1": 979, "symmetry": "B2 (∥ b)", "relative_intensity": 7, "raman_active": true, "kinetic_energy": "O 68%, Si 29%", "motion": "stretches Si–O antisymmetrically"}, {"frequency_cm-1": 1694, "symmetry": "A2", "relative_intensity": null, "raman_active": true, "kinetic_energy": "H 93%", "motion": "bends H₂O groups"}, {"frequency_cm-1": 1694, "symmetry": "A1 (∥ c)", "relative_intensity": 18, "raman_active": true, "kinetic_energy": "H 93%", "motion": "bends H₂O groups"}, {"frequency_cm-1": 3466, "symmetry": "A1 (∥ c)", "relative_intensity": 83, "raman_active": true, "kinetic_energy": "H 96%", "motion": "stretches O–H symmetrically"}, {"frequency_cm-1": 3467, "symmetry": "A2", "relative_intensity": null, "raman_active": true, "kinetic_energy": "H 96%", "motion": "stretches O–H symmetrically"}, {"frequency_cm-1": 3481, "symmetry": "B1 (∥ a)", "relative_intensity": 73, "raman_active": true, "kinetic_energy": "H 92%", "motion": "stretches O–H antisymmetrically"}, {"frequency_cm-1": 3493, "symmetry": "B2 (∥ b)", "relative_intensity": 30, "raman_active": true, "kinetic_energy": "H 92%", "motion": "stretches O–H antisymmetrically"}]}, "structure": {"cell": {"a": 12.492, "b": 6.292, "c": 8.537}, "sites": [["Ca", "4a", 0, 0, 0], ["Zn", "8b", 0.2472, 0.2421, 0.3824], ["H", "8b", 0.0469, 0.421, 0.8392], ["Si", "8b", 0.1183, 0.0038, 0.6227], ["O", "4a", 0, 0, 0.2684], ["O", "4a", 0, 0, 0.7133], ["O", "8b", 0.122, 0.3014, 0.0042], ["O", "8b", 0.128, 0.2243, 0.5272], ["O", "8b", 0.2069, 0.4936, 0.2628]], "relaxed_in": "r²SCAN", "starting_structure": "a measured one from the Crystallography Open Database"}, "ground_state": {"method": "r²SCAN", "program": "dft", "energy_above_hull_meV_per_atom": 2, "magnetic_order": "none"}, "notes_on_the_results": {"notes": ["The second strongest line, at 929 cm⁻¹, is 88% as strong as the strongest, so a small error could make them change places.", "The Born charges, as means over directions and each element's atoms, are 2.49 for Ca, 2.04 for Zn, 0.58 for H, 3.08 for Si and −1.74 for O. A line's dipole needn't follow from the mean Born charges, since their principal values run from 0.33 to 1.04 for H and from −2.74 to −0.89 for O."]}, "run_times": {"this_property": ["r²SCAN DFPT Γ-point phonons, permittivity and Born charges with their ground state (30 atoms, 30 k-points, further k-points of its own for the field's response): 89 s on 16 vCPUs (AMD EPYC)."]}}